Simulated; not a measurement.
{"formula": "Si2ON2", "space_group": "Cmc2_1", "property": "the elastic constants, and the bulk, shear and Young's moduli, in a hybrid", "method": {"name": "small strains in a hybrid, starting from the crystal as relaxed in r²SCAN0", "program": "dft", "run_in": "r²SCAN0", "as_run": ["The DFT code strained the relaxed crystal in r²SCAN0. Its stresses are corrected for a coarse k-mesh by runs of r²SCAN."], "in_general": "The crystal is strained slightly along each independent direction, in the hybrid that relaxed it and its own magnetic order. Each cell's atoms are relaxed on a coarse k-mesh, and r²SCAN's change of stress on a fine one corrects for that, except in a magnetic or correlated insulator, or where a strain nearly closes r²SCAN's gap. The moduli are Hill's means at 0 K. The DFT code relaxes the crystal and each strained cell's atoms, and gives the stresses. Our own scripts combine them and fit the constants."}, "notes": ["The DFT code strained the relaxed crystal in r²SCAN0. Its stresses are corrected for a coarse k-mesh by runs of r²SCAN."], "values": {"bulk_modulus_in_GPa": 146, "shear_modulus_in_GPa": 107, "Young's_modulus_in_GPa": 257}, "structure": {"cell": {"a": 8.845, "b": 5.478, "c": 4.836}, "sites": [["Si", "8b", 0.1769, 0.1505, 0], ["O", "4a", 0, 0.2085, 0.0495], ["N", "8b", 0.219, 0.1239, 0.6555]], "relaxed_in": "r²SCAN0", "starting_structure": "a measured one from the Crystallography Open Database"}, "notes_on_the_results": {"notes": ["Elastic constants in GPa (atoms relaxed under strains of about 1%, x along a and y in the plane of a and b): C₁₁ = 346, C₁₂ = 88.5, C₁₃ = 57.5, C₂₂ = 263, C₂₃ = 34.6, C₃₃ = 353, C₄₄ = 151, C₅₅ = 67.1, C₆₆ = 83.4.", "A polycrystal, by Hill's mean: bulk modulus 146 GPa, shear modulus 107 GPa, Young's modulus 257 GPa, Poisson's ratio 0.21.", "Held at r²SCAN0's lattice and not its own, and with its atoms relaxed, r²SCAN gives a bulk modulus of 128 GPa and a shear modulus of 101 GPa."]}, "run_times": {"this_calculation": ["r²SCAN relaxation in a fixed cell for the elastic constants (10 atoms, 160 k-points, 5 steps): 11 s on 4 vCPUs (AMD EPYC).", "r²SCAN relaxation in a fixed cell for the elastic constants, 6 runs (10 atoms, 160 k-points, 5 steps): 6 to 11 s each on 16 vCPUs, summing to 50 s.", "r²SCAN0 relaxation in a fixed cell for the elastic constants, 6 runs (10 atoms, 36 k-points): from 8 s to 21 s (both of those: 4 steps) on 16 vCPUs (AMD EPYC), summing to 80 s.", "r²SCAN single point for the elastic constants, 12 runs (10 atoms): from 5 s (36 k-points) to 10 s (160 k-points) on 4 vCPUs (AMD EPYC), summing to 83 s.", "Together these used 41 vCPU-minutes."]}}